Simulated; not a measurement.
{"formula": "SrCa2VF8", "space_group": "P2/m", "property": "magnetic ground state among collinear orders", "method": {"name": "r²SCAN+U (U = 1 eV on V)", "program": "dft", "known_error": "On oxides and halides with a U in our tests, it told rightly whether a magnet has a net moment or is an antiferromagnet in 158 of 184, missed measured ordered moments by 0.3 μB on average, and gave an order to 10 of 11 that really have none. Its competing phases and elements may have used one too. Put on one zero, their energies agreed within 0.13 meV per atom in nine of ten, but about one magnetic run in fifty ended in another state."}, "notes": ["The moments are spins alone, and a site's is that within a sphere whose radius is about 0.4 of its atom's shortest bond.", "In our tests on five chlorides and bromides, the gap in r²SCAN with a U was up to 1.5 eV too narrow. We have tested no fluoride, whose gap may be several eV too narrow."], "caution": "Some of these results are doubtful; see the notes after them.", "values": {"magnetic_order": "ferromagnetic", "kind_of_order_is_decided_in_this_method": false, "net_moment_μB_per_formula_unit": 3.0, "magnetisation_T": 0.21, "site_moments_μB": {"V": 2.33}, "list_of_orders": [{"order": "spins opposed in all of the V–V pairs at 4.03 Å, none at 5.43 Å and none at 7.52 Å", "energy_meV_per_magnetic_atom": -0.2}, {"order": "spins opposed in all of the V–V pairs at 4.03 Å, all at 5.43 Å and none at 7.52 Å", "energy_meV_per_magnetic_atom": -0.2}, {"order": "spins opposed in all of the V–V pairs at 4.03 Å, none at 5.43 Å and all at 7.52 Å", "energy_meV_per_magnetic_atom": -0.2}, {"order": "spins opposed in all of the V–V pairs at 4.03 Å, all at 5.43 Å and all at 7.52 Å", "energy_meV_per_magnetic_atom": -0.2}, {"order": "parallel spins", "energy_meV_per_magnetic_atom": 0}]}, "structure": {"cell": {"a": 4.028, "b": 7.521, "c": 5.43, "beta": 93.95}, "sites": [["Sr", "1a", 0, 0, 0], ["Ca", "2l", 0.5, 0.2627, 0.5], ["V", "1b", 0, 0.5, 0], ["F", "2m", 0.4947, 0, 0.7372], ["F", "2n", 0.4384, 0.5, 0.2399], ["F", "4o", 0.0368, 0.2738, 0.7506]], "relaxed_in": "r²SCAN+U (U = 1 eV on V)", "starting_structure": "a calculated one from the Alexandria database"}, "ground_state": {"method": "r²SCAN+U", "program": "dft", "energy_above_hull_meV_per_atom": 63}, "notes_on_the_results": {"notes": ["By their coarse meshes of k-points, the list's energies can be several meV off.", "The lowest orders that were compared lie within 1 meV per magnetic atom of each other, so in this method the crystal would order only below about 10 K, if at all, unless other pairs of spins couple more strongly.", "The magnetic order is undecided, since the lowest states are too close to rank with confidence. One of them has opposed spins and no net moment, and the values are for another.", "No state is clearly lower than this one, of those found from nine collinear starts. The list's distances and energies, per V, are from rougher runs with fewer k-points, on the structure relaxed from parallel spins. With the full k-points, and relaxed only where that promised a gain, the best other state lies 0.2 meV per V lower. That is so slight that parallel spins are shown by convention. The gap depends on the order: in r²SCAN+U and on the same k-points, another state, with opposed spins and no net moment, has a gap that is 0.30 eV wider. The list leaves out further states, from 0.0 up."]}}